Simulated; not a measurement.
{"formula": "Ca3HfZr2N6", "space_group": "C2/m", "property": "point defect", "of": {"defect": "Ca vacancy", "site": ["Ca", "2a", 0, 0, 0]}, "method": {"name": "r²SCAN supercell at one k-point, searched from several starting structures in PBEsol, corrected for its size, and set against HSE06's band edges", "program": "VASP 6.6.1, with our DFT code for the band edges and the permittivity, and pydefect 0.10.1 for the correction"}, "notes": ["N₂ is taken as no richer than at 1000 K and 1 bar, and all else is at 0 K."], "caution": "Some of these results are doubtful; see the notes after them.", "structure": {"cell": {"a": 14.691, "b": 3.3, "c": 6.767, "beta": 105.31}, "sites": [["Ca", "2a", 0, 0, 0], ["Ca", "4i", 0.3335, 0, 0.6664], ["Hf", "2c", 0, 0, 0.5], ["Zr", "4i", 0.3337, 0, 0.1672], ["N", "4i", 0.1578, 0, 0.6016], ["N", "4i", 0.1744, 0, 0.0638], ["N", "4i", 0.4927, 0, 0.2718]], "relaxed_in": "r²SCAN", "starting_structure": "a calculated one from the Alexandria database"}, "values": {"host_band_gap_eV": 1.41, "stable_charges": [2, -2], "further_charges_may_be_stable": true, "transition_levels": [{"charges": "+2/-2", "above_valence_band_eV": 0.1, "below_conduction_band_eV": 1.31}], "formation_energy_with_fermi_level_at_valence_band_top_eV": {"+2": 3.8, "+1": 4.57, "-2": 4.18}, "formation_energy_with_fermi_level_in_mid_gap_eV": 2.77, "growth_for_these_energies": {"favours_the_defect": "most", "chemical_potentials_from_elements_at_0_K_eV": {"Ca": -2.09}, "in_equilibrium_with": ["N₂ gas at 1000 K and 1 bar", "solid CaZrN₂ from the Materials Project", "solid CaZr₂N₃ from our own calculations"]}, "opposite_growth": {"chemical_potentials_from_elements_at_0_K_eV": {"Ca": 0.0}, "in_equilibrium_with": ["elemental Ca"], "adds_to_formation_energy_eV": 2.09}}, "ground_state": {"method": "r²SCAN", "program": "our DFT code", "energy_above_hull_meV_per_atom": 1, "magnetic_order": "none"}, "notes_on_the_results": {"notes": ["Charges from +2 to −2 were calculated, in a supercell of 72 atoms whose images lie 9.9 Å apart. There, at one mean-value k-point, away from Γ, VASP relaxed 25 defect structures with PBEsol, and then, with r²SCAN, the best at each charge that the defect held. A relaxation stops, often at its first step in the second functional, once it is predicted to gain under 4 meV more in the first or 8 meV in the second, and that gain is counted. One that runs out of steps may have up to 50 meV left. The size correction (after Kumagai and Oba) uses a static permittivity of 29 to 93 by axis. Of two sites it is on the one that is lowest at a charge of −2, by 0.07 eV in PBEsol. Its other charges were started only there, and on another site its levels may differ.", "Aligned by the mean electrostatic potential, HSE06's valence-band top lies 0.45 eV below r²SCAN's, and its conduction-band bottom 0.12 eV above r²SCAN's, whose gap is 0.85 eV with the supercell's settings. These values leave out spin–orbit coupling, which narrows the ground state's gap by 0.02 eV. Unless it is said below, a deep level stays put while those edges move, so its depth changes by that edge's shift.", "The level (+2/−2) takes more than one electron at once (negative U), and there the charge +1 lies 0.67 eV higher, 0 lies 0.19 eV higher by a hydrogen-like estimate and −1 lies 0.09 eV higher by a hydrogen-like estimate.", "At a charge of −2, its 6 nearest N (at first 2.49 Å away) move about 0.1 Å outwards. At a charge of +2, one N atom nearby moves 2.5 Å, into the empty site, and then has 1 N at 1.25 Å.", "At a charge of 0 or above, the vacancy's holes can bond the anions around it in many ways. So further starting structures brought those anions together, or moved one towards the empty site. The most promising new structures, if any, were also relaxed in r²SCAN, and count where it finds them clearly lower. A still lower one isn't ruled out. That near the valence-band top, and at so high a charge, (+2/−2) may not lie in the gap at all, given the error of the correction for the cell's size.", "The level (+2/−2) lies inside r²SCAN's own valence band, and would leave the gap if it moved with that edge to HSE06's. Only the nearest neighbours are listed, so longer bonds may be left out.", "The remaining notes are on the crystal's structure and ground state.", "At its size, the gap in r²SCAN is typically 20 to 40% too narrow, by our tests, and can be under half the real one."], "on_the_method": {"known_error": "This sort of defect wasn't checked systematically, but donors' levels deeper than 0.1 eV were 0.4 eV from measured ones on average, and anion vacancies' 0.6 eV; formation energies were 0.5 eV off for Schottky and Frenkel pairs, nearly all in halides, and a like calculation of neutral oxygen vacancies was 0.8 eV off."}}, "run_times": {"this_property": ["Our DFT code, r²SCAN single point (12 atoms, 64 k-points): 11 s on 4 vCPUs (AMD EPYC).", "Our DFT code, HSE06 single point with band energies (12 atoms, 96 k-points, bands at 2 k-points): 52 min on 16 vCPUs (AMD EPYC).", "Our DFT code, r²SCAN single point with band energies (12 atoms, 135 k-points, bands at 4 k-points): 20 s on 4 vCPUs (Intel Xeon).", "Our DFT code, r²SCAN DFPT Γ-point phonons, permittivity and Born charges with their ground state (12 atoms, 160 k-points, further k-points of its own for the field's response): 89 s on 16 vCPUs (AMD EPYC).", "pydefect, finite-size charge corrections, 22 runs: 2 to 3 s each on 4 vCPUs, summing to 49 s.", "Its runs, timed or not, include those on the perfect crystal, and any on an element, but not those behind its hull of competing phases."]}}